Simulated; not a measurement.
{"formula": "Ca3Ni2Zn4", "space_group": "C2/m", "property": "orbital make-up of the electronic states", "method": {"name": "r²SCAN, with Löwdin's projections of the states", "program": "our DFT code", "known_error": "In our tests on 61 crystals, our DFT code and VASP agreed within 0.05 eV on a centre and 1 point on a share nine times in ten, but another choice of orbitals often changes a share by 10 to 60% of itself, and typically moves a centre by 0.1 eV, or by 0.3 for an early metal's d and 0.7 for a metal's p."}, "notes": ["Our DFT code projects the states on free atoms' orbitals, made orthogonal by Löwdin's method, and our own script averages over energy, so counts and shares are approximate.", "A shell's centre is the mean energy of the middle 80% of its filled states, over all its element's atoms, and its marks are the means around their 10% and 90% points. Its count includes its share of the bonds, so a formally empty shell has one too.", "In our tests against measurement (in arXiv:1505.05245 and arXiv:2007.11150), r²SCAN put the d states of Zn and Cd 1.6 to 3.2 eV too high.", "Energies are from the Fermi level, and states are counted down to −12 eV, or −17 for Zn 3d. A shell may have gaps between its marks, so its centre is a mean and needn't be a level. Weight in a distant band can pull a mark far out, and the centre too.", "Densities of states are of both spins, and are converged to about 5%, except beside narrow peaks and in dips. Those at the Fermi level are averaged over about 0.1 eV, so beside a steep edge they take in its tail.", "The empty d shell of Ca is projected on for the shares, and not for the counts.", "The d shell of Ca is wide enough to take in part of the neighbours' states, so its weight at the Fermi level can be too high."], "caution": "Some of these results are doubtful; see the notes after them.", "values": {"filled_shells": {"Ni 3d": {"electrons_per_atom": 9.1, "centre_eV": -1.54, "lower_mark_eV": -2.4, "upper_mark_eV": -0.9}, "Zn 3d": {"electrons_per_atom": 10.0, "centre_eV": -7.31, "lower_mark_eV": -7.6, "upper_mark_eV": -7.1}}, "states_at_the_fermi_level_per_eV_per_atom": 0.59, "mean_states_per_eV_per_atom_in_ranges_from_the_fermi_level": {"−1.5 to 0 eV": 1.02, "−0.3 to 0 eV": 0.54, "0 to 0.3 eV": 0.59, "0 to 1.5 eV": 0.56}, "shares_at_the_fermi_level_percent": {"Ca 3d": 30, "Ni 3d": 20, "Zn 3d": 1, "the rest": 49}, "states_at_the_fermi_level_per_eV_per_atom_of_its_element": {"Ca 3d": 0.52, "Ni 3d": 0.54, "Zn 3d": 0.008}}, "structure": {"cell": {"a": 10.085, "b": 4.433, "c": 8.183, "beta": 103.35}, "sites": [["Ca", "2a", 0, 0, 0], ["Ca", "4i", 0.3771, 0, 0.307], ["Ni", "4i", 0.3103, 0, 0.6345], ["Zn", "4i", 0.1037, 0, 0.4132], ["Zn", "4i", 0.2824, 0, 0.9159]], "relaxed_in": "r²SCAN", "starting_structure": "a calculated one from the Alexandria database"}, "ground_state": {"method": "r²SCAN", "program": "our DFT code", "energy_above_hull_meV_per_atom": 63, "magnetic_order": "none"}, "notes_on_the_results": {"notes": ["Within 1.5 eV of the Fermi level the density of states, per eV and atom and averaged over about 0.1 eV, is highest (2.68) at −1.35 eV. It stays above half of that from −1.93 to −1.12 eV, which reaches beyond those 1.5 eV. Within 1.5 eV of the Fermi level it is lowest (0.44) at −0.35 eV.", "The rest of the states lies in shells that aren't named, such as most elements' outer s, or in no orbital, as between the atoms. At the Fermi level it is so large that the named shells are a poor description. Most metals' empty p shells aren't projected on, so their neighbours' counts and shares take in part of that weight."]}, "run_times": {"this_property": ["Our DFT code, r²SCAN single point with density of states, 2 runs (9 atoms, 405 k-points, 2,304-point k-mesh for the density of states): 41 to 44 s each on 16 vCPUs (AMD EPYC).", "Of these, the runs added for the analysis of the shells (methods run: r²SCAN) used 11 vCPU-minutes.", "Of these, the runs added for the analysis of the Fermi level (methods run: r²SCAN) used 12 vCPU-minutes.", "A calculation may also rest on runs that weren't added for it."]}}